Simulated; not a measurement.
{"film": "amorphous InGaZnO₄", "defect": "an oxygen vacancy", "method": "Plane-wave PAW DFT in VASP 6.6.1, with the potentials In_d, Ga_d_GW, Zn, O and H, at 450 eV, in a periodic amorphous cell of about 72 metal atoms, made self-consistent at the one k-point (¼, ¼, ¼). Each run begins with a rough one in PBEsol, which in a charged cell gives a BRMIX warning, as it starts from neutral atoms. Every run is a single point at a structure that r²SCAN relaxed in our DFT code, in a cell that a learned potential had quenched. A defect's structure is a minimum from a search about one site. It needn't be the lowest there, nor its charge the stable one. The cell has one defect for about 100 O, and a uniform background cancels any charge. Its O are matched to the perfect film's by the least movement, which also names any vacant site, and a distance from the defect is from the nearest of that site and its H. r²SCAN and LAK are meta-GGAs, and HSE06 is a screened hybrid. A quadrupole coupling, as NMR sees it, is C_Q = eQV_zz/h, where V_zz is the largest principal value in size of the electric field gradient at the nucleus, with the atoms at rest and no spin. η is that tensor's asymmetry, from 0 to 1, and near 1 the sign of C_Q means little. Q is 2.85783 for ²H, −25.58 for ¹⁷O, 772 for ¹¹⁵In, 107 for ⁷¹Ga and 122 for ⁶⁷Zn, in mb (Pyykkö, Mol. Phys. 116, 1328, 2018), the last good to 8%. The cores are frozen, so their polarisation is left out. The atoms described are any H, any hydroxyl's O, the nearest metal to any H on metal and, where electrons are trapped, the nearby metal or pair of metals whose spheres gain most s electrons in r²SCAN. Beside an H, those must also match the metals that hold the electrons in our DFT code. If that leaves no O or no metal, the most changed one is added, which is that within 4 Å whose 1s level the defect moves most, up or down. In, Ga and Zn count as bonded to O within 2.65, 2.35 and 2.5 Å, and to H within 2.45, 2.2 and 2.25, and H to O within 1.3.", "film's_making": "The film is modelled by 8 cubic, periodic and stoichiometric cells of 168 atoms, with no surface and no hydrogen of their own. A learned potential cooled each from a melt, at 10 K/ps from 1,900 to 700 K, at no pressure. r²SCAN relaxed the cells to zero pressure, though a cube keeps a shear stress of about 1 GPa, and aged them: it put a vacancy (neutral, and +2) or a proton at each O, or a hydride beside each metal atom, relaxed, undid that and relaxed again, and kept any form that was over 0.04 eV lower with no O–O or metal–metal bond. A wider search can still find lower ones. A sputtered or ALD film isn't made so, and its structure may differ.", "known_errors": "Against PySCF's r²SCAN with all electrons in 11 small molecules, the gradients at In, Ga and Zn were on average 10 to 12% too small with the usual potentials, and 2 to 4% with semicore ones, which free the next s and p shells. With either they were about 4% too small at O, and 3% too large at H. In four cells of amorphous InGaZnO₄, semicore potentials raised In's by 10%, Ga's by 9% and Zn's by 4%. No value here is corrected for that. In five defects' cells with the usual potentials, a cutoff of 600 eV or four k-points moved an element's in r²SCAN by under 1% on average. No larger cell was tried, and no second code has repeated a film.", "lab_check": "Against seven measured couplings of Zn, Ga and O in crystalline oxides and hydroxides, r²SCAN's median miss was 20%, which misses our bar of 15%, LAK's 20% and HSE06's 18%. r²SCAN's were 20 to 26% too small at three Ga, 43% at the one Zn, and up to 17% too large at three O. With semicore potentials, which we tried afterwards, its median miss was 18%. We found none at In or H, or in a film.", "series": "Quadrupole couplings: oxygen vacancies in amorphous InGaZnO₄", "cell": {"name": "cell 7, site 153", "atoms_with_no_defect": "In24 Ga24 Zn24 O96", "side_Å": 12.85, "film's_density_g/cm³": 5.84}, "charge": "0", "metals_about_the_vacant_site_in_the_perfect_film": "InGaZn", "atoms_within_4_Å_of_the_defect_or_described_below,_by_their_numbers_in_this_cell,_xyz_in_Å": "the vacant site: 0.00 0.00 0.00; In 3: 0.06 -0.98 0.95; Ga 34: -0.73 1.41 0.12; Zn 62: -0.67 -1.41 -1.72; O 148: 1.19 -1.65 -1.37; O 112: -1.04 -2.50 -0.14; O 91: 0.63 2.63 -0.39; Zn 71: 2.00 1.83 0.77; O 100: 1.15 1.13 2.32; Zn 70: 2.42 -0.27 -1.73; O 81: -2.04 1.91 -1.08; O 74: -1.95 -1.24 2.00; O 160: -1.78 1.96 1.58; O 97: 1.72 -1.74 1.99; O 130: 3.26 0.80 -0.30; O 128: 1.25 0.83 -3.11; O 138: -1.68 -0.50 -2.98; Ga 30: -2.81 -2.13 0.37; Zn 65: 1.33 2.63 -2.26; O 86: -3.64 -0.70 -0.58; Zn 50: 2.34 -0.19 3.20; Ga 35: -3.29 0.74 -2.13", "nuclei": [{"nucleus": "¹⁷O of atom 148", "is": "the most changed O within 4 Å", "neighbours_(and_how_many_O_each_metal_has)": "Zn at 1.89 Å (4 O), Zn at 1.91 Å (3 O), In at 2.07 Å (5 O)", "from_the_defect_Å": 2.46, "in_the_perfect_film": "Zn at 1.88 Å (4 O), Zn at 1.90 Å (4 O), In at 2.00 Å (5 O)", "moved_from_there_Å": 0.55, "in_the_perfect_film_in_r²SCAN": {"C_Q_MHz": 4.96, "η": 0.11}, "C_Q_MHz": {"r²SCAN": 3.75, "LAK": 3.51, "HSE06": 3.92}, "η": {"r²SCAN": 0.35, "LAK": 0.35, "HSE06": 0.36}}, {"nucleus": "¹¹⁵In of atom 3", "is": "a metal with a share of the trapped electrons", "neighbours": "O at 2.10, 2.18 and 2.29 Å; nearest metal Ga at 2.64 Å", "from_the_defect_Å": 1.36, "in_the_perfect_film": "O at 2.08, 2.10, 2.12, 2.17 and 2.21 Å; nearest metal Ga at 3.03 Å", "moved_from_there_Å": 0.75, "s_electrons_gained_in_r²SCAN": 0.12, "in_the_perfect_film_in_r²SCAN": {"C_Q_MHz": 289, "η": 0.54}, "C_Q_MHz": {"r²SCAN": 316, "LAK": 321, "HSE06": 336}, "η": {"r²SCAN": 0.82, "LAK": 0.87, "HSE06": 0.83}}, {"nucleus": "⁷¹Ga of atom 34", "is": "a metal with a share of the trapped electrons", "neighbours": "O at 1.85, 1.88 and 1.90 Å; nearest metal In at 2.64 Å", "from_the_defect_Å": 1.59, "in_the_perfect_film": "O at 1.81, 1.82, 1.84 and 1.86 Å; nearest metal Zn at 2.74 Å", "moved_from_there_Å": 0.24, "s_electrons_gained_in_r²SCAN": 0.07, "in_the_perfect_film_in_r²SCAN": {"C_Q_MHz": -12.6, "η": 0.84}, "C_Q_MHz": {"r²SCAN": -14.9, "LAK": -16.4, "HSE06": -15.3}, "η": {"r²SCAN": 0.93, "LAK": 0.81, "HSE06": 0.93}}], "other_atoms_within_4_Å": {"columns": "the atom (and its neighbours), its distance from the defect in Å, C_Q in MHz in the perfect film in r²SCAN, the same here in r²SCAN, LAK and HSE06, and η here in r²SCAN", "rows": ["Zn 62 (3 O, was 4 O) 2.32 17.3 50.2 50.7 50.8 0.54", "O 112 (InGaZn, was InGaZn2) 2.72 -2.13 1.97 1.91 1.98 0.18", "O 91 (GaZn3) 2.73 -2.74 -2.41 -2.32 -2.49 0.95", "Zn 71 (4 O) 2.82 18.9 -14.1 -14.3 -14.8 0.79", "O 100 (GaZn2) 2.82 2.62 2.98 2.82 3.08 0.51", "Zn 70 (4 O) 2.99 30.7 30.0 30.4 30.5 0.73", "O 81 (In2Ga2) 3.00 3.33 2.27 2.12 2.33 0.39", "O 74 (In2Ga2) 3.06 1.35 -1.90 -1.88 -1.90 0.58", "O 160 (In2GaZn) 3.08 -2.62 2.95 2.76 3.04 0.58", "O 97 (InGaZn2) 3.15 3.22 -3.99 -3.86 -4.17 0.94", "O 130 (InGaZn2) 3.37 -1.31 -1.44 -1.38 -1.48 0.41", "O 128 (InGaZn2) 3.45 3.11 3.06 2.90 3.18 0.27", "O 138 (InGaZn2) 3.46 1.66 2.18 2.09 2.18 0.78", "Ga 30 (5 O) 3.54 19.4 20.8 21.2 21.6 0.77", "Zn 65 (4 O) 3.71 17.6 14.2 14.6 14.4 0.40", "O 86 (InGa2Zn) 3.75 -3.03 -3.32 -3.19 -3.44 0.55", "Zn 50 (4 O) 3.97 -24.2 -26.7 -26.8 -28.0 0.69", "Ga 35 (6 O) 3.99 13.1 10.9 11.0 11.2 0.31"]}, "run_times": ["r²SCAN ground state, with core levels and field gradients, in VASP, 2 runs (167 to 168 atoms): 541 to 628 s each on 16 vCPUs (AMD EPYC, Intel Xeon).", "LAK ground state, with core levels and field gradients, in VASP (167 atoms): 1,023 s on 16 vCPUs (AMD EPYC).", "HSE06 ground state, with core levels and field gradients, in VASP (167 atoms): 4,017 s on 16 vCPUs (AMD EPYC)."]}